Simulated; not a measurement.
{"formula": "LaIr2As2", "space_group": "P4/nmm", "property": "Raman spectrum", "method": {"name": "harmonic modes at Γ, from force constants by perturbation theory in r²SCAN", "program": "The DFT code, with our own scripts for the modes and their symmetries", "known_error": "In our tests on 8 metals, half of 23 measured Raman lines were met within 2.1%, but three were 13 to 15% off."}, "notes": ["Only a few kinds of bond are examined in naming a mode's motion, so it may also stretch others.", "The lines' areas aren't calculated.", "The k-points can move a metal's low modes far: in our tests a denser mesh raised one by half in one metal, and made a large imaginary one real in another.", "The values leave out spin–orbit coupling."], "caution": "Some of these results are doubtful; see the notes after them.", "values": {"lines_allowed_by_symmetry": 10, "strongest_line_cm-1": null, "strongest_line_percent_of_area": null, "strongest_line_efficiency_1e-9_per_cm_per_sr": null, "total_efficiency_1e-9_per_cm_per_sr": null, "lines": [{"frequency_cm-1": 84, "symmetry": "B1g", "kinetic_energy_and_motion": "Ir 100%"}, {"frequency_cm-1": 91, "symmetry": "Eg", "kinetic_energy_and_motion": "La 68%, Ir 17%"}, {"frequency_cm-1": 105, "symmetry": "Eg", "kinetic_energy_and_motion": "Ir 75%, La 21%"}, {"frequency_cm-1": 116, "symmetry": "A1g", "kinetic_energy_and_motion": "La 96%"}, {"frequency_cm-1": 123, "symmetry": "Eg", "kinetic_energy_and_motion": "Ir 80%, As 17%"}, {"frequency_cm-1": 134, "symmetry": "A1g", "kinetic_energy_and_motion": "Ir 91%"}, {"frequency_cm-1": 176, "symmetry": "Eg", "kinetic_energy_and_motion": "As 82%; stretches Ir–As"}, {"frequency_cm-1": 183, "symmetry": "B1g", "kinetic_energy_and_motion": "As 100%"}, {"frequency_cm-1": 262, "symmetry": "Eg", "kinetic_energy_and_motion": "As 83%, Ir 16%; stretches Ir–As"}, {"frequency_cm-1": 266, "symmetry": "A1g", "kinetic_energy_and_motion": "As 94%; stretches Ir–As"}], "optical_modes_by_where_symmetry_allows_them": {"Raman": "3A1g + 2B1g + 5Eg", "infrared": "4A2u + 4Eu"}}, "structure": {"origin_choice": 2, "cell": {"a": 4.318, "c": 10.017}, "sites": [["La", "2c", 0.25, 0.25, 0.2544], ["Ir", "2a", 0.75, 0.25, 0], ["Ir", "2c", 0.25, 0.25, 0.616], ["As", "2b", 0.75, 0.25, 0.5], ["As", "2c", 0.25, 0.25, 0.8615]], "relaxed_in": "r²SCAN", "starting_structure": "a calculated one from the Materials Project"}, "ground_state": {"method": "r²SCAN", "program": "dft", "energy_above_hull_meV_per_atom": 9, "magnetic_order": "none"}, "notes_on_the_results": {"notes": ["In r²SCAN the crystal has no gap, so any laser would be in resonance.", "A separate calculation of its harmonic spectrum, by frozen waves, found no imaginary mode at its own wavevectors."]}, "run_times": {"this_property": ["r²SCAN DFPT Γ-point phonons with their ground state (10 atoms, 486 k-points): 8.7 min on 16 vCPUs (AMD EPYC)."]}}